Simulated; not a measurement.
{"formula": "InVF6", "space_group": "R-3", "property": "magnetic ordering temperature, exchange couplings and magnons", "method": {"name": "r²SCAN+U (U = 1 eV on V) fit to collinear orders' energies, with a classical Monte Carlo", "program": "The DFT code and UppASD 6.0.2", "known_error": "On oxides and fluorides with a U it was mostly too low, and came within a quarter of the measured ordering temperature for 7 of 9 in our first test but only 1 of 11 in a second, where it gave 0.1 to 2 times the measured one, and it was far too high for a ferromagnetic iodide."}, "notes": ["These values belong to the calculated collinear order, which may well not be the real one, and another order would have others.", "The couplings are from the energies of collinear orders, with the relaxed crystal held. 18 runs were made, in cells of up to 32 atoms. The k-meshes have 24 to 49 points.", "The model leaves out anisotropy, which can hold a collinear order against a small gain.", "The Curie–Weiss temperature is much rougher than an ordering temperature, and can have the wrong sign where couplings compete.", "A coupling's neighbours are the number of such pairs that an atom of its first site has, on average.", "With the same couplings, quantum spins S would have mean-field and Curie–Weiss temperatures (S + 1)/S times as large as these classical ones.", "With a U the couplings and magnons may still be too strong. Classical spins order too low, which can hide that in the temperature.", "The remaining notes are on the crystal's structure and ground state.", "In our tests on five chlorides and bromides, the gap in r²SCAN with a U was up to 1.5 eV too narrow. We have tested no fluoride, whose gap may be several eV too narrow.", "r²SCAN+U can choose the wrong magnetic order, or give one to a crystal that really has none."], "caution": "The crystal's structure or ground state is in some doubt; see the notes after the results.", "structure": {"cell": {"a": 5.184, "c": 13.989}, "sites": [["In", "3a", 0, 0, 0], ["V", "3b", 0, 0, 0.5], ["F", "18f", 0.0454, 0.3475, 0.0859]], "relaxed_in": "r²SCAN+U (U = 1 eV on V)", "starting_structure": "a calculated one from the Open Quantum Materials Database"}, "values": {"curie_temperature_K": null, "mean_field_temperature_K": null, "curie_weiss_temperature_K": 0.48, "model_keeps_the_order": false, "magnon_bandwidth_meV": null, "mean_spins_with_what_they_induce_μB": {"V": 2.0}, "chief_couplings": [{"pair": "V–V", "distance_Å": 5.18, "neighbours": 6, "J_meV": -0.02}, {"pair": "V–V", "distance_Å": 5.54, "neighbours": 6, "J_meV": 0.04}, {"pair": "V–V", "distance_Å": 7.59, "neighbours": 6, "J_meV": 0.0}, {"pair": "V–V", "distance_Å": 9.19, "neighbours": 6, "J_meV": 0.0}]}, "ground_state": {"method": "r²SCAN+U", "program": "dft", "energy_above_hull_meV_per_atom": 1, "magnetic_order": "ferromagnetic", "kind_of_order_is_decided_in_this_method": false}, "notes_on_the_results": {"notes": ["They are fitted to E = −Σ J e·e over pairs of unit vectors, so a positive J favours parallel spins. There are 6 couplings, out to 9.2 Å, which take in those of longer bonds. Of the couplings, 2 are too small to tell from none, and taken as none. The fit misses the energies by 0.00 meV per spin, where those energies span 0.27 meV per spin.", "All of one atom's couplings add up to: V +0.12 meV.", "Cooled in UppASD, the model ends in a spiral with a period of about 15 Å, 0.01 meV per spin below this order. That gain is 15.5% of the cooled state's energy. In that state the V–V pairs at 5.18 Å that are parallel in this order have a mean cosine of +0.11, and the V–V pairs at 5.54 Å that are parallel in this order have a mean cosine of +0.64.", "In a classical Monte Carlo (UppASD) the cooled state orders at 0.19 K, against 0.57 K in mean field. Since that state isn't the collinear order that was calculated, neither of its temperatures is given as a value.", "The remaining notes are on the crystal's structure and ground state.", "The magnetic order is undecided, since the lowest states are too close to rank with confidence."]}, "run_times": {"this_property": ["r²SCAN+U single point, 2 runs (16 atoms, 49 k-points, spin-polarised): 16 to 17 s each on 4 vCPUs (Intel Xeon).", "r²SCAN+U single point, 16 runs (spin-polarised): from 6 s (16 atoms, 48 k-points) to 33 s (32 atoms, 24 k-points) on 16 vCPUs, summing to 4.9 min.", "UppASD, classical Heisenberg Monte Carlo temperature scan with the model's ground state (1 spin and 12 couplings per cell, supercells of some thousands of spins): 25 s on 16 vCPUs (AMD EPYC).", "Together these used 87 vCPU-minutes."]}}